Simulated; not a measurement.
{"formula": "MgZrIr2", "space_group": "P4/mmm", "property": "Bader charges", "method": {"name": "r²SCAN, with Bader's analysis of the density", "program": "our DFT code", "known_error": "In our tests on over 100 crystals, our DFT code's and VASP's mean charges of an element differed by 0.01 e in the median, and by about 0.3 e at most, in perchlorates, where our DFT code's match a calculation with all the electrons."}, "notes": ["A Bader charge is not an oxidation state: in a salt it's usually smaller, and in an alloy it also counts how the atoms share the space.", "Our own script averages the atoms' charges, and gives any maximum of the density on a bond between two like atoms of a non-metal or metalloid to those atoms.", "Electrons between the atoms, as in an electride, count as an atom's unless the density has a maximum there.", "The values leave out spin–orbit coupling."], "structure": {"cell": {"a": 4.405, "c": 3.349}, "sites": [["Mg", "1a", 0, 0, 0], ["Zr", "1c", 0.5, 0.5, 0], ["Ir", "2e", 0, 0.5, 0.5]], "relaxed_in": "r²SCAN", "starting_structure": "a calculated one from the Open Quantum Materials Database"}, "values": {"mean_charges_e": {"Mg": 1.62, "Zr": 1.76, "Ir": -1.69}, "mean_basin_volumes_Å3": {"Mg": 5.0, "Zr": 11.9, "Ir": 24.0}}, "ground_state": {"method": "r²SCAN", "program": "our DFT code", "energy_above_hull_meV_per_atom": 38, "magnetic_order": "none"}, "notes_on_the_results": {"notes": ["The remaining notes are on the crystal's structure and ground state.", "The crystal lies 38 meV per atom above another structure of this formula, one from the Materials Project in space group Fm-3m."]}, "run_times": {"this_property": ["Our DFT code, r²SCAN single point with Bader charges (4 atoms, 3,146 k-points): 33 s on 4 vCPUs (Intel Xeon)."]}}